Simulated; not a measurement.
{"formula": "Ta0.5W0.5B", "space_group": "Cmcm", "property": "random alloy", "of": {"alloy": "Ta1-xWxB", "x": 0.5}, "method": {"name": "r²SCAN on a special quasirandom cell of 60 atoms, at 0 K and without the entropy of mixing", "program": "The DFT code, and icet 4.0 for the arrangement", "known_error": "We have no test on such alloys, and in our tests on eight alloys of two metals, the mixing energy missed the measured or fitted one by 17 meV per atom on average, and by 48 in Cu–Au."}, "notes": ["Neither end member was found to have moments, and the cell was calculated without spin.", "The formation energy is relative to bcc Ta, bcc W and α-rhombohedral B."], "values": {"mixing_energy_meV_per_atom": -8.7, "interaction_parameter_eV_per_shared_site": -0.069, "formation_energy_eV_per_atom": -0.633, "density_g_per_cm3": 14.91, "volume_Å3_per_atom": 10.76, "volume_above_vegards_law_percent": -0.2}, "structure": {"cell": {"a": 3.224, "b": 8.559, "c": 3.119}, "sites": [[{"Ta": 0.5, "W": 0.5}, "4c", 0, 0.145, 0.25], ["B", "4c", 0, 0.4394, 0.25]], "relaxed_in": "r²SCAN", "starting_structure": "one between the relaxed TaB and WB, both begun in the structure of TaB, which is a measured one from the Crystallography Open Database"}, "ground_state": {"method": "r²SCAN", "program": "dft", "energy_above_hull_meV_per_atom": 9}, "notes_on_the_results": {"notes": ["Among measured and predicted phases the hull is of TaWB2 (Amm2), and lies 18 meV per atom below the end members in this structure, from which the mixing energy is taken.", "The mixing energy takes the end members on the cell's own k-points, and would be −8.5 meV per atom with them on their usual meshes. In our tests on small cells of metals, the k-points left errors of up to 4 meV per atom in the mixing energy.", "The structure is the supercell's average, in TaB's symmetry, and the atoms lie up to 0.04 Å from its sites. A learned potential took the relaxation's first steps, and DFT finished it.", "The crystal lies 9 meV per atom above another structure of this formula, one built by analogy with a form of TaMoB₂, in space group Amm2. That structure has a formation energy of −0.642 eV per atom and 10.8 Å³ per atom, and is listed with 4 atoms in its primitive cell. On its own mesh of k-points, that structure's gap is zero in r²SCAN."]}, "run_times": {"this_property": ["r²SCAN single point, 10 runs (4 atoms): from 4 s (200 k-points, spin-polarised) to 23 s (2,250 k-points) on 4 vCPUs, summing to 99 s.", "r²SCAN single point (60 atoms, 150 k-points): 2.6 min on 16 vCPUs (AMD EPYC).", "r²SCAN relaxation, 3 runs (4 atoms): from 5 s (864 k-points, 4 steps) to 60 s (4,480 k-points, 6 steps) on 4 vCPUs, summing to 76 s.", "r²SCAN relaxation, 2 runs: 15 s (4 atoms, 4,992 k-points, 6 steps) and 2.5 min (60 atoms, 80 k-points, 5 steps) on 16 vCPUs (AMD EPYC).", "r²SCAN single point with band energies, 2 runs (4 atoms): 10 s (972 k-points, bands at 704 k-points) and 12 s (1,080 k-points, bands at 775 k-points) on 4 vCPUs.", "r²SCAN single point with density of states (4 atoms, 4,000 k-points): 9 s on 4 vCPUs (AMD EPYC).", "r²SCAN+SOC single point with density of states (4 atoms, 4,000 k-points): 45 s on 4 vCPUs (Intel Xeon 6975P-C).", "The learned potential PET-MAD, first guess at the structure, which DFT may not use (4 atoms): 11 s on 4 vCPUs (AMD EPYC).", "The learned potential PET-MAD, relaxations of the shaken end members, with the choice of their supercell (60 atoms): 20 s on 4 vCPUs (Intel Xeon).", "icet and the learned potential PET-MAD, search for a special quasirandom structure, and its relaxation to start DFT from (60 atoms): 30 s on 4 vCPUs (Intel Xeon).", "Together these used 1.8 vCPU-hours.", "Of these, the runs added for a random alloy's supercell (methods run: r²SCAN, a learned potential) used 1.7 vCPU-hours.", "A calculation may also rest on runs that weren't added for it.", "Its runs, timed or not, include those on its pure end members."]}}